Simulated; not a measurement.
{"material": "amorphous SiO₂/largely crystalline HfO₂ with an oxide layer of 75% Nb and 25% La", "family": "dipole layers between amorphous silica and largely crystalline hafnia", "design": {"dopant": "Nb", "codopant": "La", "share": 25}, "added_cations_1e14_per_cm2": {"La": 1.81, "Nb": 5.44}, "method": "Learned potentials made this structure. NEP89 quenched the two films, and PET-MAD relaxed them, and then, with every mass set to 25 u, melted the middle of the stack at 5000 K, held it at 3200 K for 4.5 ps, cooled it to 1400 K in 9 ps and then to 100 K, and relaxed it. r²SCAN at 500 eV (PAW, Γ point, dipole correction) then relaxed it for up to 12 steps, towards 0.12 eV/Å. Atoms tagged 0 stayed where the potentials put them, and those tagged 2 moved as one body. The undoped stacks' and crystalline oxides' values were calculated beforehand in the DFT code, with the same PAW files. A threshold shift is the vacuum step of a blank, which is the same stack with a layer of HfO₂, less this stack's.", "check_against_measurements": "This method missed its check: for six elements, differences between mean shifts were 0.32 V off, where 0.25 was allowed and predicting no change gives 0.44. That supports a large change's direction, and not its size. The other quantities are unchecked. No measured shift was compared for Nb.", "limits": "There is no silicon channel, gate metal or fixed charge, and the layer was put at the interface by hand. The potentials have no explicit long-range electrostatics. PET-MAD's energies favour large dipoles more than r²SCAN's do, so it probably exaggerates differences between layers. The slab's free faces can set its gap. The melt's height is fixed by an assumed volume for each oxide, which the added thickness mostly repeats.", "note": "This is one small glass. Its step scatters from glass to glass by 0.6 to 1.2 V, depending on the layer, so only the mean of many is a prediction. A state's shares are as the DFT code divides it among the atoms, and another division would give other shares.", "zero_of_the_shifts": "The blank only adds HfO₂ to HfO₂, which should shift nothing, yet its vacuum step lies 0.26 ± 0.05 V from that of the stack with no layer, for an unknown cause. So the zero of these shifts is unsure by about that much, and those from the blank were mostly more negative than the measured ones. This layer's mean shift is negative from the blank and positive from the stack with no layer, so the calculation doesn't show which way it moves a threshold.", "threshold_shift_of_all_cells_V": {"mean": -0.256, "standard_error": 0.071, "cells": 127, "mean_from_the_stack_with_no_layer": 0.009}, "r2SCAN": {"vacuum_step_hafnia_less_silica_eV": -1.609, "slab_gap_eV": 3.188, "highest_filled_state_shares": {"O": 0.94, "Si": 0.0, "Hf": 0.05, "Nb": 0.01, "La": 0.0}, "lowest_empty_state_shares": {"O": 0.3, "Si": 0.0, "Hf": 0.04, "Nb": 0.66, "La": 0.0}, "threshold_shift_V": 0.333, "largest_force_left_eV_per_angstrom": 0.333, "dopants": {"La": {"effective_coordination_number": 6.61, "oxygen_bond_angstrom": 2.476, "share_of_its_oxygens_on_Si": 0.29, "share_of_its_oxygens_on_Hf": 0.71}, "Nb": {"effective_coordination_number": 4.88, "oxygen_bond_angstrom": 1.928, "share_of_its_oxygens_on_Si": 0.23, "share_of_its_oxygens_on_Hf": 0.69}}, "Si_O_Si_bridges": 43, "oxygens_on_one_Si": 10, "O_O_bonds": 0}, "structure_from_the_learned_potentials": {"cell_angstrom": [10.5, 10.5, 30.0], "elements": "O O O O O O Si O Si Si Si O O O O O Si Si Si O O O O O O Si Si Si O O O Si O O O O Si O O O O Si O O O O Si Si O O Si Si O O Si O O O O O Si Si Si Si O O O Si O O O Si O O Hf O O Hf Hf Hf O O O Hf O O O O Hf O O O Hf O O Hf O O O O Hf O Hf O O Hf O O O O O O Hf Hf Hf O Hf Hf O O O Hf Hf O Hf O O O Hf O Hf O O O O O O O O Hf Hf O O Hf Nb O O O O O O O O O La O O O Nb O O O Nb La Nb O O Nb O Nb", "tags": "01000110010010111010110110011101111010000110111101110000110000011010101022221112112112212212212122211122122221112211111112221112121121212122221111111111111111111111111111", "positions_angstrom": [[2.609, 7.785, 8.424], [8.994, 6.723, 14.606], [5.663, 5.964, 8.641], [4.306, 8.141, 6.475], [8.296, 1.01, 6.312], [6.095, 8.115, 12.062], [10.107, 2.24, 11.749], [8.242, 5.737, 7.636], [5.286, 4.387, 8.574], [9.421, 7.035, 13.017], [10.488, 8.053, 6.589], [6.395, 3.799, 7.565], [3.606, 0.319, 13.131], [2.153, 3.563, 5.855], [5.116, 3.68, 10.007], [1.177, 9.638, 9.703], [3.709, 3.697, 10.862], [8.825, 5.439, 6.149], [1.275, 8.074, 9.297], [3.838, 4.085, 7.912], [5.156, 0.595, 10.738], [0.338, 7.755, 13.08], [0.274, 1.742, 6.145], [9.556, 5.54, 12.387], [5.436, 4.855, 18.984], [6.728, 1.001, 6.642], [0.624, 3.317, 6.39], [3.162, 9.337, 13.563], [7.603, 7.011, 9.96], [8.681, 2.966, 12.129], [6.477, 1.127, 8.27], [5.953, 0.032, 9.44], [3.294, 2.229, 11.392], [7.141, 9.591, 10.115], [7.17, 5.021, 12.873], [6.797, 8.0, 7.66], [1.199, 3.284, 9.423], [1.538, 8.068, 6.072], [9.853, 0.628, 8.34], [2.889, 5.972, 6.4], [6.051, 10.086, 6.218], [1.68, 7.368, 12.227], [1.539, 1.693, 9.265], [4.785, 4.361, 5.496], [7.028, 3.011, 14.343], [2.442, 4.191, 9.997], [4.369, 1.201, 12.014], [0.417, 0.54, 9.555], [9.567, 6.902, 5.851], [0.182, 3.347, 10.685], [6.082, 8.73, 13.588], [7.348, 8.223, 11.017], [9.976, 4.324, 5.82], [4.895, 9.647, 8.54], [7.15, 6.618, 8.453], [6.222, 2.207, 5.658], [6.399, 0.06, 16.359], [1.274, 7.156, 10.64], [7.487, 4.775, 5.386], [0.604, 3.731, 7.944], [3.409, 4.463, 6.378], [5.507, 8.925, 7.222], [6.265, 3.812, 5.944], [8.674, 4.32, 13.013], [2.247, 9.036, 14.864], [0.049, 7.833, 8.241], [10.064, 0.854, 10.906], [2.859, 7.511, 6.84], [8.569, 8.072, 12.092], [9.984, 9.557, 6.24], [0.276, 0.216, 16.264], [9.77, 0.587, 6.733], [8.845, 3.729, 22.6], [1.852, 8.98, 22.606], [7.096, 10.394, 23.085], [3.596, 1.334, 24.614], [5.005, 2.497, 18.351], [10.296, 1.901, 15.145], [1.963, 3.777, 20.466], [5.347, 2.481, 24.188], [3.376, 0.104, 16.893], [8.758, 7.438, 19.708], [3.601, 9.025, 24.565], [0.006, 1.095, 18.493], [4.248, 4.514, 12.166], [1.849, 6.258, 22.797], [7.098, 6.584, 24.609], [4.918, 6.244, 17.148], [7.097, 5.144, 23.084], [1.848, 3.73, 22.602], [7.009, 8.251, 14.764], [5.351, 3.727, 22.601], [3.597, 10.393, 23.088], [6.101, 7.582, 19.852], [8.847, 8.978, 22.603], [3.57, 6.263, 18.718], [0.099, 6.584, 24.611], [5.346, 1.006, 22.799], [7.098, 1.335, 24.61], [5.389, 10.171, 18.882], [7.194, 6.061, 19.142], [0.13, 4.672, 21.024], [8.847, 2.481, 24.185], [3.599, 3.776, 24.559], [1.499, 10.15, 18.718], [1.85, 7.729, 24.189], [1.848, 1.008, 22.798], [0.097, 1.336, 24.612], [3.6, 6.582, 24.61], [3.176, 4.431, 16.97], [7.268, 4.45, 16.634], [0.9, 7.52, 20.007], [0.098, 10.395, 23.088], [3.598, 5.144, 23.083], [8.832, 9.281, 20.395], [0.034, 8.087, 17.258], [10.377, 6.565, 18.65], [1.695, 9.256, 16.838], [3.616, 7.952, 19.846], [2.447, 6.297, 13.124], [6.291, 10.353, 13.432], [5.348, 7.73, 24.185], [1.848, 2.481, 24.187], [0.097, 9.026, 24.563], [5.27, 3.373, 20.448], [3.65, 10.129, 21.011], [7.064, 2.541, 20.406], [8.848, 1.005, 22.797], [1.9, 9.117, 20.449], [5.346, 8.978, 22.6], [5.248, 4.13, 16.966], [0.268, 1.927, 13.188], [5.348, 6.256, 22.795], [10.018, 2.13, 20.064], [7.095, 9.027, 24.56], [3.516, 2.51, 20.687], [7.098, 3.778, 24.561], [7.027, 9.957, 20.964], [0.095, 3.777, 24.558], [0.098, 5.145, 23.084], [8.848, 7.73, 24.188], [8.849, 6.257, 22.797], [7.165, 5.106, 20.934], [8.79, 3.605, 20.526], [5.248, 9.134, 20.431], [0.019, 5.277, 16.783], [1.679, 2.602, 18.624], [5.351, 2.124, 12.945], [4.506, 8.484, 14.032], [1.488, 3.01, 15.523], [9.257, 4.033, 14.546], [8.443, 0.908, 14.995], [8.193, 6.801, 17.244], [5.216, 2.177, 15.886], [8.518, 9.1, 16.317], [8.928, 4.935, 18.956], [4.965, 4.773, 14.9], [1.64, 5.24, 18.809], [8.755, 5.418, 16.032], [2.55, 8.75, 12.203], [10.056, 2.593, 17.13], [8.979, 10.243, 18.62], [1.352, 3.781, 17.196], [3.362, 6.546, 15.224], [4.945, 0.822, 17.406], [0.096, 10.067, 20.977], [2.614, 7.475, 17.316], [6.595, 1.241, 14.712], [3.5, 5.097, 20.733], [5.65, 4.04, 13.374]]}, "structure_after_r2SCAN": {"cell_angstrom": [10.5, 10.5, 30.0], "elements": "O O O O O O Si O Si Si Si O O O O O Si Si Si O O O O O O Si Si Si O O O Si O O O O Si O O O O Si O O O O Si Si O O Si Si O O Si O O O O O Si Si Si Si O O O Si O O O Si O O Hf O O Hf Hf Hf O O O Hf O O O O Hf O O O Hf O O Hf O O O O Hf O Hf O O Hf O O O O O O Hf Hf Hf O Hf Hf O O O Hf Hf O Hf O O O Hf O Hf O O O O O O O O Hf Hf O O Hf Nb O O O O O O O O O La O O O Nb O O O Nb La Nb O O Nb O Nb", "tags": "01000110010010111010110110011101111010000110111101110000110000011010101022221112112112212212212122211122122221112211111112221112121121212122221111111111111111111111111111", "positions_angstrom": [[2.609, 7.785, 8.424], [8.854, 6.884, 14.359], [5.663, 5.964, 8.641], [4.306, 8.141, 6.475], [8.296, 1.01, 6.312], [6.154, 8.295, 12.002], [10.036, 2.386, 11.67], [8.242, 5.737, 7.636], [5.286, 4.387, 8.574], [9.45, 7.2, 12.858], [10.488, 8.053, 6.589], [6.395, 3.799, 7.565], [3.593, 0.663, 13.082], [2.153, 3.563, 5.855], [5.1, 3.729, 10.016], [1.163, 9.694, 9.668], [3.651, 3.872, 10.799], [8.825, 5.439, 6.149], [1.278, 8.128, 9.278], [3.838, 4.085, 7.912], [5.1, 0.729, 10.655], [0.37, 7.899, 13.047], [0.274, 1.742, 6.145], [9.58, 5.706, 12.208], [5.166, 5.3, 18.747], [6.728, 1.001, 6.642], [0.624, 3.317, 6.39], [3.15, 9.674, 13.429], [7.589, 7.061, 9.944], [8.615, 3.137, 12.035], [6.477, 1.127, 8.27], [5.92, 0.08, 9.419], [3.242, 2.414, 11.322], [7.149, 9.691, 10.048], [7.144, 5.284, 12.573], [6.797, 8.0, 7.66], [1.192, 3.345, 9.41], [1.538, 8.068, 6.072], [9.853, 0.628, 8.34], [2.889, 5.972, 6.4], [6.051, 10.086, 6.218], [1.734, 7.615, 12.196], [1.534, 1.751, 9.298], [4.785, 4.361, 5.496], [6.922, 3.448, 14.216], [2.39, 4.336, 9.919], [4.387, 1.449, 11.914], [0.406, 0.601, 9.561], [9.567, 6.902, 5.851], [0.126, 3.466, 10.609], [6.122, 9.13, 13.411], [7.384, 8.334, 10.93], [9.976, 4.324, 5.82], [4.895, 9.647, 8.54], [7.15, 6.618, 8.453], [6.222, 2.207, 5.658], [6.167, 0.518, 16.048], [1.311, 7.266, 10.649], [7.487, 4.775, 5.386], [0.604, 3.731, 7.944], [3.409, 4.463, 6.378], [5.507, 8.925, 7.222], [6.265, 3.812, 5.944], [8.622, 4.548, 12.843], [2.224, 9.367, 14.714], [0.049, 7.833, 8.241], [10.025, 0.962, 10.885], [2.859, 7.511, 6.84], [8.673, 8.266, 11.91], [9.984, 9.557, 6.24], [0.104, 0.607, 16.003], [9.77, 0.587, 6.733], [8.608, 4.59, 22.21], [1.615, 9.841, 22.217], [6.858, 11.255, 22.696], [3.358, 2.195, 24.224], [4.822, 2.936, 18.116], [10.162, 2.316, 14.991], [1.662, 4.433, 20.12], [5.11, 3.342, 23.798], [3.11, 0.716, 16.524], [8.272, 8.16, 19.07], [3.364, 9.886, 24.176], [-0.072, 1.778, 18.461], [4.14, 4.806, 12.028], [1.612, 7.119, 22.408], [6.861, 7.446, 24.22], [5.133, 6.8, 17.048], [6.86, 6.005, 22.694], [1.611, 4.591, 22.213], [7.117, 8.775, 14.568], [5.113, 4.588, 22.211], [3.36, 11.254, 22.699], [5.504, 8.01, 19.408], [8.61, 9.839, 22.214], [3.592, 6.93, 18.66], [-0.138, 7.446, 24.222], [5.109, 1.868, 22.41], [6.861, 2.196, 24.22], [5.097, 10.583, 18.473], [6.832, 6.716, 18.538], [-0.175, 5.741, 20.566], [8.609, 3.343, 23.795], [3.362, 4.637, 24.17], [1.375, 10.794, 18.425], [1.612, 8.59, 23.8], [1.611, 1.869, 22.409], [-0.14, 2.197, 24.222], [3.362, 7.444, 24.22], [3.094, 5.1, 16.681], [7.116, 4.801, 16.538], [0.164, 8.492, 19.939], [-0.14, 11.256, 22.698], [3.361, 6.005, 22.694], [8.718, 9.834, 20.035], [-0.028, 8.526, 17.164], [10.204, 7.035, 18.635], [1.547, 9.743, 16.62], [3.186, 8.534, 19.869], [2.594, 6.648, 13.115], [6.26, 10.738, 13.122], [5.111, 8.591, 23.796], [1.61, 3.342, 23.798], [-0.14, 9.887, 24.173], [5.022, 3.922, 20.199], [3.455, 10.877, 20.612], [6.91, 3.192, 20.161], [8.61, 1.866, 22.408], [1.64, 9.819, 20.157], [5.109, 9.84, 22.211], [5.117, 4.549, 16.746], [0.235, 2.158, 13.096], [5.111, 7.117, 22.405], [10.156, 3.187, 19.875], [6.858, 9.888, 24.17], [3.219, 3.198, 20.442], [6.86, 4.639, 24.172], [6.785, 10.439, 20.537], [-0.142, 4.638, 24.169], [-0.14, 6.006, 22.695], [8.611, 8.591, 23.799], [8.611, 7.118, 22.408], [7.004, 5.874, 20.516], [8.504, 4.387, 20.172], [4.973, 9.726, 20.105], [-0.044, 5.791, 16.572], [1.657, 3.226, 18.301], [5.353, 2.479, 12.758], [4.549, 8.897, 13.881], [1.415, 3.432, 15.29], [9.166, 4.288, 14.403], [8.314, 1.334, 14.785], [7.93, 7.267, 16.737], [5.039, 2.678, 15.608], [8.426, 9.645, 16.251], [8.678, 5.572, 18.495], [4.999, 5.297, 14.712], [1.541, 5.933, 18.608], [8.637, 5.757, 15.907], [2.525, 9.05, 12.093], [9.96, 3.1, 16.954], [8.845, 10.993, 18.396], [1.303, 4.35, 16.846], [3.467, 7.098, 15.174], [4.696, 1.342, 17.056], [-0.111, 11.036, 20.565], [2.714, 8.142, 17.231], [6.493, 1.638, 14.451], [3.316, 5.772, 20.494], [5.593, 4.442, 13.202]]}, "run_times": ["melt and quench of 2 cells with the learned potential PET-MAD, 64 runs (170 atoms): 2,543 to 5,488 s each on 4 vCPUs (AMD EPYC, Intel Xeon).", "r²SCAN relaxation, 128 runs (170 atoms): 110 to 845 s each on 16 vCPUs (AMD EPYC, Intel Xeon).", "HSE06 single point, 4 runs (170 atoms): 463 to 545 s each on 16 vCPUs (AMD EPYC)."]}